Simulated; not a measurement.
{"formula": "KCoNp2S4", "space_group": "Cmcm", "property": "orbital make-up of the electronic states", "method": {"name": "r²SCAN, with Löwdin's projections of the states", "program": "our DFT code", "known_error": "In our tests on 61 crystals, our DFT code and VASP agreed within 0.05 eV on a centre and 1 point on a share nine times in ten, but another choice of orbitals often changes a share by 10 to 60% of itself, and typically moves a centre by 0.1 eV, or by 0.3 for an early metal's d and 0.7 for a metal's p."}, "notes": ["Our DFT code projects the states on free atoms' orbitals, made orthogonal by Löwdin's method, and our own script averages over energy, so counts and shares are approximate.", "A shell's centre is the mean energy of the middle 80% of its filled states, over all its element's atoms, and its marks are the means around their 10% and 90% points. Its count includes its share of the bonds, so a formally empty shell has one too.", "Energies are from the valence-band top, and states are counted down to −12 eV, or −17 for K 3p, Np 6d and S 3p. A shell may have gaps between its marks, so its centre is a mean and needn't be a level. Weight in a distant band can pull a mark far out, and the centre too.", "In reality the 5f states of Np are much changed by spin–orbit coupling and by correlation, which are left out, so their figures are only a rough guide.", "The shares of the highest filled and the lowest empty state are means over any states that are degenerate with them. Those within 0.3 eV can differ, since a flatter band nearby can outweigh that state.", "The rest of the states lies in shells that aren't named, such as most elements' outer s, or in no orbital, as between the atoms. Most metals' empty p shells aren't projected on, so their neighbours' counts and shares take in part of that weight.", "The d shell of Np is wide enough to take in part of the neighbours' states, so its weight in the filled states can be too high.", "The remaining notes are on the crystal's structure and ground state.", "A partly filled 5f shell has several states in r²SCAN, and a calculation can end in one that is up to 0.1 eV per atom above the lowest, with another gap and another ranking of the magnetic orders.", "The ground state's moments on neptunium are the spins alone, without the orbital moments that spin–orbit coupling brings. The real moments on neptunium, and their order, may be quite different, or they may vanish.", "r²SCAN puts the filled 5f levels of neptunium too high and the empty ones too low, so the real gap may be much wider than r²SCAN's.", "The ground state's band edges weren't searched for again with spin–orbit coupling, so its gap with that may be too wide. The ground state's two gaps alone don't show whether spin–orbit coupling has inverted the bands.", "With spin–orbit coupling a gap in r²SCAN is usually too narrow, unless the bands are inverted, so it needn't be nearer the real one than the gap without.", "r²SCAN can choose the wrong magnetic order, or give one to a crystal that really has none.", "r²SCAN puts the magnetic metals Cr, Fe and Co too low in energy beside many of their compounds, so this crystal's energy above the hull may be too high."], "caution": "The crystal's structure or ground state is in some doubt; see the notes after the results.", "values": {"filled_shells": {"K 3p": {"electrons_per_atom": 6.0, "centre_eV": -14.51, "lower_mark_eV": -14.6, "upper_mark_eV": -14.2}, "Co 3d": {"electrons_per_atom": 7.7, "centre_eV": -2.02, "lower_mark_eV": -4.4, "upper_mark_eV": -0.5}, "Np 6d": {"electrons_per_atom": 2.0, "centre_eV": null, "lower_mark_eV": null, "upper_mark_eV": -1.3}, "Np 5f": {"electrons_per_atom": 4.2, "centre_eV": -0.55, "lower_mark_eV": -2.1, "upper_mark_eV": -0.2}, "S 3p": {"electrons_per_atom": 4.7, "centre_eV": -3.73, "lower_mark_eV": -5.1, "upper_mark_eV": -2.2}}, "shares_within_0.3_eV_of_the_valence_band_top_percent": {"Np 5f": 69, "Co 3d": 16, "S 3p": 10, "Np 6d": 3, "the rest": 2}, "shares_within_0.3_eV_of_the_conduction_band_bottom_percent": {"Np 6d": 56, "Np 5f": 20, "Co 3d": 10, "S 3p": 8, "the rest": 6}, "shares_of_the_highest_filled_state_percent": {"Np 5f": 60, "Co 3d": 20, "S 3p": 17, "Np 6d": 2, "the rest": 1}, "shares_of_the_lowest_empty_state_percent": {"Np 6d": 59, "Np 5f": 13, "Co 3d": 11, "S 3p": 10, "the rest": 7}}, "structure": {"cell": {"a": 4.007, "b": 13.851, "c": 13.906}, "sites": [["K", "4c", 0, 0.0992, 0.25], ["Co", "4c", 0, 0.826, 0.25], ["Np", "8f", 0, 0.3655, 0.0621], ["S", "4a", 0, 0, 0], ["S", "4c", 0, 0.4241, 0.25], ["S", "8f", 0, 0.2645, 0.6141]], "relaxed_in": "r²SCAN", "starting_structure": "a calculated one from the Alexandria database"}, "ground_state": {"method": "r²SCAN", "program": "our DFT code", "energy_above_hull_meV_per_atom": 41, "magnetic_order": "antiferromagnetic"}, "notes_on_the_results": {"notes": ["Part of Np 6d lies far down, among the s bands, which pull its lower mark down to −13.3 eV, and can pull its centre too, which comes out at −4.85 eV, so neither is given as a value.", "The highest energy at which K 3p holds most of the states is −14.35 eV, and the next band begins 0.20 eV above that.", "The remaining notes are on the crystal's structure and ground state.", "In its magnetic order, a distortion shifts atoms by up to 0.02 Å, which is averaged out in the structure that is given."]}, "run_times": {"this_property": ["Our DFT code, r²SCAN single point with density of states (32 atoms, 60 k-points, 256-point k-mesh for the density of states, spin-polarised): 20 min on 16 vCPUs (Intel Xeon)."]}}